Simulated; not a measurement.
{"formula": "Zn2SiO5", "space_group": "Imm2", "property": "Pockels effect", "method": {"name": "r²SCAN perturbation theory for χ⁽²⁾, the Raman tensors, the Born charges and the vibrations at Γ, in a clamped cell at 0 K and at low optical frequency", "program": "The DFT code, with our own scripts for combining those by Veithen, Gonze and Ghosez's formula", "known_error": "In our tests on ten bulk crystals with gaps over 1.5 eV in r²SCAN, a main entry was typically 16% from the measured one and 0.6 to 1.3 times it, but three or four times off against films of AlN and GaN, and other entries were rougher."}, "notes": ["r is in Voigt's notation, with x, y and z along a, b and c. Symmetry gives the entries that aren't listed, and all change sign in the inverted crystal.", "Each largest value is over all polarisations of the light and directions of the field. The field's sense, which isn't given, is the one that makes r positive, and its parts' signs follow that.", "A field E changes the refractive index n by −n³rE/2.", "r²SCAN can make the gap of an oxide of Zn far too narrow and the electrons' response too large, as in our tests it made ZnO's d₃₃ three times what Zu et al. (arXiv:2304.14532) measured.", "The remaining notes are on the crystal's structure and ground state.", "The gap in r²SCAN is typically 20 to 30% too narrow, by our tests."], "structure": {"cell": {"a": 7.686, "b": 11.125, "c": 5.078}, "sites": [["Zn", "8e", 0.2222, 0.1541, 0], ["Si", "4d", 0, 0.1376, 0.488], ["O", "2a", 0, 0, 0.3782], ["O", "2b", 0, 0.5, 0.629], ["O", "4c", 0.3471, 0, 0.9613], ["O", "4d", 0, 0.1431, 0.8072], ["O", "8e", 0.1733, 0.1996, 0.3665]], "relaxed_in": "r²SCAN", "starting_structure": "a calculated one from the Alexandria database"}, "values": {"largest_r_pm_per_V": 0.61, "largest_n3r_pm_per_V": 3.02, "largest_n3r_over_the_permittivity_along_the_field_pm_per_V": 0.56, "of_the_largest_r": {"light_polarised": "along a", "field": "along c", "electrons_part_pm_per_V": 0.24, "ions_part_pm_per_V": 0.37, "clamped_permittivity_along_the_field": 5.41, "vibrations_that_give_most": [{"frequency_cm-1": 533, "part_pm_per_V": 0.32, "kinetic_energy": "87% on O and 10% on Si"}, {"frequency_cm-1": 930, "part_pm_per_V": 0.28, "kinetic_energy": "66% on O and 34% on Si"}, {"frequency_cm-1": 279, "part_pm_per_V": 0.17, "kinetic_energy": "50% on O, 39% on Zn and 11% on Si"}]}, "r_pm_per_V": {"r13": 0.61, "r42": -0.34, "r33": 0.29, "r51": -0.23, "r23": 0.12}, "electrons_parts_pm_per_V": {"r13": 0.24, "r42": -0.2, "r33": 0.11, "r51": 0.27, "r23": -0.2}, "ions_parts_pm_per_V": {"r13": 0.37, "r42": -0.14, "r33": 0.18, "r51": -0.5, "r23": 0.31}, "refractive_indices_for_light_polarised": {"along a": 1.708, "along b": 1.636, "along c": 1.631}}, "ground_state": {"method": "r²SCAN", "program": "dft", "energy_above_hull_meV_per_atom": 115, "magnetic_order": "none"}, "notes_on_the_results": {"notes": ["The electrons' response keeps r²SCAN's own gap, which is about 2.9 eV on its k-mesh, though a mesh can miss the band edges. The cell is clamped, as above its acoustic resonances, so the part that a piezoelectric strain adds is left out.", "The product n³r is largest for about the same light and field as r.", "The ratio of n³r to the clamped permittivity along the field is largest for about the same light and field as r."]}, "run_times": {"this_property": ["r²SCAN DFPT Raman tensors and χ⁽²⁾ with their ground state (16 atoms, 45 k-points, further k-points of its own for the field's response): 69 s on 16 vCPUs (AMD EPYC).", "r²SCAN DFPT Γ-point phonons, permittivity and Born charges with their ground state (16 atoms, 72 k-points, further k-points of its own for the field's response): 39 s on 16 vCPUs (AMD EPYC).", "Together these used 29 vCPU-minutes."]}}